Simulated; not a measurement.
{"what": "Modifying a surface, as before an etch: added HF, on bare Ge(100), with buckled dimers (p(2×2))", "coverage": "6 HF molecules in the cell, which is 4.7 per nm², or 3/4 for each (1×1) cell of the unreconstructed face", "series": "The coverage changes, through 1, 2, 4, 6 and 8 in the cell.", "method": "Plane-wave PAW DFT in our DFT code, with a smooth cutoff centred on 570 eV, a Γ-centred 3×3 mesh, a dipole correction, and Gaussian smearing of 0.02 eV, extrapolated to zero. Slabs and gases were relaxed in r²SCAN+rVV10. RPBE, rev-vdW-DF2 and HSE06 are single points on the r²SCAN+rVV10 structures and lattice, and of those only rev-vdW-DF2 has dispersion. The cell keeps the untreated lattice, so a modified layer can be strained. Energies have no zero-point, thermal or spin–orbit terms, and none is a barrier. Each slab's energy had a search for lower electronic states, spin-polarised ones included (a lighter one in HSE06). Each gas is the lowest of a few shapes, in each functional's own lowest spin, which needn't be the measured ground state.", "starting_surface": "Ge₅₆H₁₆, over 128.0 Å². The slab was cut from the bulk crystal, with 7 atomic layers and an H-capped back. The lowest 2 layers and their H are held. The p(2×2) buckling stands in for the real face's closely related c(4×2).", "search": "Basin hopping with short anneals, on the learned potentials PET-MAD-XS and PET-MAD-S (1.6), which have no spin, tried 10,852 structures, with the added atoms on the surface, in its bonds and beneath it. From the lowest, 200 more were tried on another learned potential. The lowest structures on like materials and with other added elements were also tried here, first on a learned potential. The surface's own atoms could move, but none was added or lost. A structure didn't count if a molecule had come off (but for a hydride that hydrogen bonds hold), if two like added atoms had bonded, if one lay among the held atoms, or if it stood over 6 Å above the starting top. DFT calculated 20 of them and relaxed 17, with PET-MAD-S choosing the optimiser's steps. The lowest in this cell needn't be the real surface's form, nor one that it can reach.", "known_errors": "This kind's check against measurements passed for structures, and missed for energies and levels. In r²SCAN+rVV10, 25 bond lengths of adatoms on metals, Si and Ge were off by a mean 1.3% (0.03 Å), and the commonest site was right in all 30 layers, though for I on Ni(100) the lowest structure was a rebuilt one, and not the measured overlayer. It overbound H, O, Cl and I on metals by a mean 12% of the bond to the free atom (0.41 eV in 14 cases, against a mark of 8%), and by 28% in the four with a halogen. On those 14, rev-vdW-DF2 erred by 12% and RPBE by 5%. They take the lowest calculated coverage, which can be below the measured one. In r²SCAN+rVV10, eight changes of a work function, ionisation energy or electron affinity were off by a mean 38% (0.51 eV, against a mark of 25%), and 11 of 12 measured signs were right. The largest error was 87% (2.6 eV), for O on diamond, where the search found a rebuilt layer that the real surface needn't have. No binding energy was checked on a semiconductor. Against nine measured enthalpies of reactions among main-group gases, the bare electronic energies were off by a mean 2% (0.16 eV) in r²SCAN+rVV10, 8% in RPBE, 5% in rev-vdW-DF2 and 2% in HSE06. Against four of tungsten's fluorides, which also lack spin–orbit coupling, r²SCAN+rVV10 overbound by a mean 7% (0.9 eV). Removal energies haven't been checked against measurements, and aren't etch rates. They can jump by several eV between coverages, with how well the hole heals. Of about 1,600 whose remaining atoms another calculation also reached, a fifth were over 10% lower with the rest in its lowest known form. RPBE's removal energies can be far below the others'. In one test each on Si, TiN and HfO₂, relaxing the slabs in RPBE at its own volume raised them by 1, 5 and 19% (up to 0.65 eV), which closed under a fifth of that difference. A second search, twice as hard and from another seed, ended over 0.05 eV a cell above or below the first in 3 of 78 plain overlayers, and in 33 of 76 rebuilt layers. Those 33 differed by a median 3% of the mean reaction energy (0.04 eV), and four by over 10%. On the same structures and one k-point, VASP differed from our DFT code by a mean 0.7% in both 173 reaction energies (0.01 eV) and 100 removal energies (0.03 eV). Lower structures can still have been missed. A rebuilt layer's shift of levels depends on the structure that its search ended in, which all the methods share. In 76 such layers a second search moved it by a mean 22% (0.24 eV) in r²SCAN+rVV10, and by up to 2 eV, with a change of sign. It moved 78 plain overlayers' shifts by a mean 4%, and seven of those by 0.05 to 0.5 eV.", "lowest_structure_in_r²SCAN+rVV10": "Back bonds broken in the cell: 2. Added atoms that lie beneath a neighbour: 0. Still whole: 0 of the 6 HF.", "reaction_energies_eV (negative is downhill)": [{"reaction": "HF(g) → HF(surface, split or whole)", "mean_from_the_starting_surface": {"r²SCAN+rVV10": -1.42, "RPBE": -0.71, "rev-vdW-DF2": -1.06, "HSE06": -1.12}, "methods_on_its_sign": "they agree", "mean_from_4_to_6_in_the_cell": {"r²SCAN+rVV10": -0.88, "RPBE": -0.01, "rev-vdW-DF2": -0.64, "HSE06": -0.42}}], "taking_off_an_atom": {"about": "The energy to take one atom of the surface into the gas, alone or with ligands from within 5 Å. PET-MAD-S ranked up to 12 unlike atoms that have enough within that reach, mostly with only their own and the nearest others, and DFT relaxed what the easiest of those left behind. That had no further search, so each value is an upper bound on its reaction's energy in this cell. A lone atom was taken from a modified site. Bonds and moves are net changes, since a like atom can drop into the hole. Only these products were tried.", "from_this_surface": [{"leaves_as": "GeF(g)", "its_unpaired_electrons_in_r²SCAN+rVV10": 1, "energy_eV": {"r²SCAN+rVV10": 3.83, "RPBE": 2.42, "rev-vdW-DF2": 3.32, "HSE06": 3.34}, "methods_on_the_sign": "they agree", "bonds_cut": {"Ge–Ge": 2, "Ge–H": 1, "Ge–F": 2}, "net_bonds_gained_by_the_rest": {"Ge–H": 1, "Ge–F": -1}, "its_ligands": "It had 1 of its 1 ligand already.", "atoms_tried": 7, "largest_move_of_the_rest_Å": 2.1}, {"leaves_as": "GeF₂(g)", "its_unpaired_electrons_in_r²SCAN+rVV10": 0, "energy_eV": {"r²SCAN+rVV10": 2.43, "RPBE": 0.67, "rev-vdW-DF2": 1.64, "HSE06": 1.79}, "methods_on_the_sign": "they agree", "bonds_cut": {"Ge–Ge": 2, "Ge–H": 1, "Ge–F": 2}, "net_bonds_gained_by_the_rest": {"Ge–H": 1}, "its_ligands": "It had 2 of its 2 ligands already.", "atoms_tried": 5, "largest_move_of_the_rest_Å": 2.08}, {"leaves_as": "GeF₄(g)", "its_unpaired_electrons_in_r²SCAN+rVV10": 0, "energy_eV": {"r²SCAN+rVV10": 3.31, "RPBE": 1.56, "rev-vdW-DF2": 3.0, "HSE06": 2.52}, "methods_on_the_sign": "they agree", "bonds_cut": {"Ge–F": 8, "Ge–Ge": 3, "Ge–H": 1}, "net_bonds_gained_by_the_rest": {"Ge–Ge": 2, "Ge–H": 1}, "its_ligands": "It had none of its 4 ligands, and took 4 from other atoms.", "atoms_tried": 3, "largest_move_of_the_rest_Å": 2.0}], "from_the_starting_surface": [{"leaves_as": "Ge(g)", "its_unpaired_electrons_in_r²SCAN+rVV10": 2, "energy_eV": {"r²SCAN+rVV10": 5.17, "RPBE": 4.04, "rev-vdW-DF2": 4.58, "HSE06": 4.93}, "methods_on_the_sign": "they agree", "bonds_cut": {"Ge–Ge": 3}, "atoms_tried": 4, "largest_move_of_the_rest_Å": 0.74}]}, "the_modified_layer": {"about": "All in r²SCAN+rVV10, as means over each group. For the surface's own atoms, two numbers are the values before and after the modification. Bonds are judged by distance. A back bond joins two of the starting surface's atoms, other than H and terminal groups, and counts as broken once it's 25% longer or another atom has gone into it. ICOHP (more negative for a stronger covalent bond, and not a bond energy) and the bond order ICOBI come from our DFT code's own, still provisional projection, and compare only between bonds of the same elements. Bader's charges are left out where their basins are in doubt. Löwdin's depend on the projection, and show only trends.", "added_atoms": [{"atoms": "4 F, bonded to 2 Ge", "height_over_those_Å": 0.08, "Bader_charge_e": -0.8, "Löwdin_charge_e": -0.51, "F–Ge": {"length_Å": 2.018, "range_Å": [1.9, 2.13], "ICOHP_eV": -3.42, "ICOBI": 0.31}}, {"atoms": "2 F, bonded to 1 Ge", "height_over_those_Å": 1.71, "Bader_charge_e": -0.71, "Löwdin_charge_e": -0.47, "F–Ge": {"length_Å": 1.733, "ICOHP_eV": -7.26, "ICOBI": 0.69}}, {"atoms": "6 H, bonded to 1 Ge", "height_over_those_Å": 1.46, "Bader_charge_e": -0.28, "Löwdin_charge_e": 0.0, "H–Ge": {"length_Å": 1.529, "ICOHP_eV": -6.21, "ICOBI": 0.93}}], "lowest_and_highest_added_atom_over_the_starting_top_Å": [-0.59, 1.27], "mean_distance_to_the_nearest_like_added_atom_Å": {"F": 2.56, "H": 3.75}, "the_surface's_atoms": [{"atoms": "2 Ge, bonded to 2 F and 1 H of the added atoms", "rise_Å": 0.44, "Bader_charge_e": [0.03, 1.01], "change_of_Löwdin_charge_e": 0.46, "back_bonds_an_atom": {"before": 3.0, "kept": 2.0, "broken": 1.0}, "kept_back_bonds": {"to": "Ge", "length_Å": [2.441, 2.427], "ICOHP_eV": [-5.38, -5.44], "ICOBI": [0.933, 0.89]}}, {"atoms": "2 Ge, bonded to 3 F of the added atoms", "rise_Å": -0.44, "Bader_charge_e": [0.1, 1.33], "change_of_Löwdin_charge_e": 1.15, "back_bonds_an_atom": {"before": 3.0, "kept": 2.0, "broken": 1.0}, "kept_back_bonds": {"to": "Ge", "length_Å": [2.528, 2.43], "ICOHP_eV": [-4.55, -5.48], "ICOBI": [0.846, 0.843]}}, {"atoms": "4 Ge, bonded to 1 H of the added atoms", "rise_Å": 0.06, "Bader_charge_e": [0.07, 0.34], "change_of_Löwdin_charge_e": 0.06, "back_bonds_an_atom": {"before": 3.0, "kept": 3.0}, "kept_back_bonds": {"to": "Ge", "length_Å": [2.499, 2.455], "ICOHP_eV": [-4.86, -5.15], "ICOBI": [0.904, 0.902]}}], "broken_back_bonds_in_the_cell": 2}, "levels_eV": {"about": "The edges are the highest filled and lowest empty levels on the mesh, from the vacuum over the top face. The whole slab's are often states of its untreated back. They are a thin slab's, which may be surface states, and aren't the bulk's ionisation energy or electron affinity.", "edges": {"r²SCAN+rVV10": {"before": {"whole_slab": [-4.97, -4.65]}, "after": {"whole_slab": [-5.55, -4.05]}}, "HSE06": {"before": {"whole_slab": [-5.07, -4.41]}, "after": {"whole_slab": [-5.76, -3.9]}}}, "rise_of_the_vacuum_level_over_the_held_atoms'_potential": {"r²SCAN+rVV10": 0.47, "RPBE": 0.56, "rev-vdW-DF2": 0.6, "HSE06": 0.56}}, "other_structures": {"others_that_r²SCAN+rVV10_relaxed_to_within_0.01_to_0.2_eV_a_cell": 4, "some_with_other_sites_or_bonds (which needn't be the next lowest)": [{"r²SCAN+rVV10_energy_above_this_one_eV_a_cell": 0.13, "added_atoms": "6 F bonded to 1 Ge; 6 H bonded to 1 Ge. Broken bonds of the surface's own: 2."}, {"r²SCAN+rVV10_energy_above_this_one_eV_a_cell": 0.66, "added_atoms": "4 F bonded to 1 Ge; 4 H bonded to 1 Ge; 2 F bonded to 1 H; 2 H bonded to 1 F. Broken bonds of the surface's own: 0."}]}, "structure": {"about": "Relaxed in r²SCAN+rVV10, in Cartesian Å, and without its 48 deepest atoms.", "cell": [[11.313, 0.0, 0.0], [0.0, 11.313, 0.0], [0.0, 0.0, 29.0]], "added": ["F 8.34 8.63 12.94", "F 2.68 2.97 12.94", "H 5.77 11.20 12.81", "H 0.11 5.54 12.81", "H 5.80 5.52 12.74", "H 0.14 11.18 12.74", "H 8.35 2.96 12.73", "H 2.70 8.61 12.73", "F 9.88 7.09 11.60", "F 4.22 1.44 11.60", "F 7.08 9.89 11.08", "F 1.42 4.24 11.08"], "others": ["Ge 6.20 5.11 11.32", "Ge 0.54 10.77 11.32", "Ge 2.30 9.01 11.30", "Ge 7.96 3.35 11.30", "Ge 5.71 11.26 11.29", "Ge 0.05 5.60 11.29", "Ge 8.55 8.41 11.24", "Ge 2.90 2.76 11.24", "Ge 7.05 1.50 10.00", "Ge 1.39 7.16 10.00", "Ge 4.15 9.92 10.00", "Ge 9.81 4.26 10.00", "Ge 4.35 4.26 9.99", "Ge 10.01 9.91 9.99", "Ge 7.06 6.96 9.99", "Ge 1.40 1.31 9.99", "Ge 2.87 5.71 8.66", "Ge 8.53 0.05 8.66", "Ge 5.60 8.44 8.66", "Ge 11.26 2.79 8.66", "Ge 5.63 2.80 8.50", "Ge 11.28 8.46 8.50", "Ge 2.85 0.03 8.50", "Ge 8.51 5.69 8.50"]}, "run_times": ["r²SCAN+rVV10 relaxation of the starting surface in our DFT code, with other functionals' single points (72 atoms): 644 s on 16 vCPUs (AMD EPYC).", "r²SCAN+rVV10 relaxations of a gas in our DFT code, with other functionals' single points, 5 runs (1 to 5 atoms): 71 to 1,851 s each on 8 vCPUs (AMD EPYC).", "r²SCAN+rVV10 relaxations with the treatment undone, in our DFT code (72 atoms): 192 s on 16 vCPUs (Intel Xeon).", "r²SCAN+rVV10 relaxations of the surfaces that products leave behind, in our DFT code, with other functionals' single points (71 atoms): 2,861 s on 16 vCPUs (AMD EPYC).", "HSE06 single points in our DFT code, from r²SCAN+rVV10's states (71 atoms): 132 s on one H200.", "basin hopping on the learned potentials PET-MAD-XS and PET-MAD-S (1.6), 2 runs (84 atoms): 1,657 to 1,932 s each on 16 vCPUs (AMD EPYC).", "random changes to structures, with no calculation: 9 s on 4 vCPUs (AMD EPYC).", "relaxations with a learned potential, and not DFT, 3 runs (84 atoms): 1 to 24 s each on one shared H100.", "r²SCAN+rVV10 relaxations of a coverage's candidates in our DFT code, with other functionals' single points (84 atoms): 6,395 s on 16 vCPUs (Intel Xeon).", "r²SCAN+rVV10 relaxations of the surfaces that products leave behind, in our DFT code, with other functionals' single points, 2 runs (79 to 82 atoms): 3,882 to 6,478 s each on 32 vCPUs (AMD EPYC, AMD EPYC 9755).", "HSE06 single points in our DFT code, from r²SCAN+rVV10's states, 2 runs (82 to 84 atoms): 64 to 167 s each on one H100."]}